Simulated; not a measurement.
{"formula": "ZnAl2Te4", "space_group": "I-4", "property": "point defect", "of": {"defect": "interstitial Te"}, "method": {"name": "r²SCAN+rVV10 supercell at one k-point, searched from several starting structures in PBEsol, corrected for its size, and set against HSE06's band edges", "program": "VASP 6.6.1, with our DFT code for the band edges and the permittivity, and pydefect 0.10.1 for the correction", "known_error": "This sort of defect wasn't checked systematically, but donors' levels deeper than 0.1 eV were 0.4 eV from measured ones on average, and anion vacancies' 0.6 eV; formation energies were 0.5 eV off for Schottky and Frenkel pairs, nearly all in halides, and a like calculation of neutral oxygen vacancies was 0.8 eV off."}, "notes": ["Charges from +4 to −2 were calculated, in a supercell of 56 atoms whose images lie 12.0 Å apart. There, at one mean-value k-point, away from Γ, VASP relaxed 23 defect structures with PBEsol, and then, with r²SCAN+rVV10, the best at each charge that the defect held. A relaxation stops, often at its first step in the second functional, once it is predicted to gain under 4 meV more in the first or 8 meV in the second, and that gain is counted. One that runs out of steps may have up to 50 meV left. The size correction (after Kumagai and Oba) uses a static permittivity of 9.6 to 9.8 by axis.", "The remaining notes are on the crystal's structure and ground state.", "The gap in r²SCAN+rVV10 is typically 20 to 30% too narrow, by our tests.", "With spin–orbit coupling a gap in r²SCAN+rVV10 is usually too narrow, so it needn't be nearer the real one than the gap without."], "caution": "Some of these results are doubtful; see the notes after them.", "values": {"host_band_gap_eV": 2.44, "stable_charges": [2, 1, 0, -1, -2], "transition_levels": [{"charges": "+2/+1", "above_valence_band_eV": 0.58, "below_conduction_band_eV": 1.86}, {"charges": "+1/0", "above_valence_band_eV": 0.66, "below_conduction_band_eV": 1.79}, {"charges": "0/-1", "above_valence_band_eV": 2.14, "below_conduction_band_eV": 0.3}, {"charges": "-1/-2", "above_valence_band_eV": 2.21, "below_conduction_band_eV": 0.23}], "formation_energy_with_fermi_level_at_valence_band_top_eV": {"+4": 2.09, "+3": 1.5, "+2": 1.29, "+1": 1.88, "0": 2.53, "-1": 4.67, "-2": 6.88}, "formation_energy_with_fermi_level_in_mid_gap_eV": 2.53, "growth_for_these_energies": {"favours_the_defect": "most", "chemical_potentials_from_elements_at_0_K_eV": {"Te": 0.0}, "in_equilibrium_with": ["elemental Te"]}, "opposite_growth": {"chemical_potentials_from_elements_at_0_K_eV": {"Te": -0.93}, "in_equilibrium_with": ["elemental Al", "solid ZnTe from the Materials Project"], "adds_to_formation_energy_eV": 0.93}, "unpaired_electrons": {"+2": 0, "+1": 1, "0": 0, "-1": 1, "-2": 0}, "capture_of_a_carrier": {"charge_before": 1, "captures": "electron", "zero_phonon_line_eV": 1.79, "relaxation_energy_eV": 0.45, "mean_phonon_energy_meV": 17, "huang_rhys_factor": null, "classical_barrier_to_nonradiative_capture_eV": 1.0, "emission_peak_if_radiative_eV": 1.34, "emission_width_at_300_K_eV": 0.36}}, "structure": {"cell": {"a": 6, "c": 11.829}, "sites": [["Zn", "2a", 0, 0, 0], ["Al", "2b", 0, 0, 0.5], ["Al", "2c", 0, 0.5, 0.25], ["Te", "8g", 0.2349, 0.2617, 0.6328]], "relaxed_in": "r²SCAN+rVV10", "starting_structure": "a calculated one from the Materials Project"}, "ground_state": {"method": "r²SCAN+rVV10", "program": "our DFT code", "energy_above_hull_meV_per_atom": 0, "magnetic_order": "none"}, "notes_on_the_results": {"notes": ["Aligned by the mean electrostatic potential, HSE06's valence-band top lies 0.26 eV below r²SCAN+rVV10's, and its conduction-band bottom 0.15 eV above r²SCAN+rVV10's, whose gap is 2.04 eV with the supercell's settings. These values leave out spin–orbit coupling, which narrows the ground state's gap by 0.27 eV. Unless it is said below, a deep level stays put while those edges move, so its depth changes by that edge's shift.", "At a charge of −2, it has 1 Zn at 2.49 Å and 2 Al at 2.57 Å, and 2 Te atoms have moved 0.8 Å away from it. At a charge of −1, with one unpaired electron and 37% of the atoms' spin on one Te, it has 1 Zn at 2.56 Å, 2 Al at 2.65 to 2.81 Å and 1 Te at 2.94 Å, and one Te atom has moved 0.9 Å away from it. At a charge of 0, it has 2 Al at 2.52 to 2.83 Å, 1 Te at 2.76 Å and 1 Zn at 2.89 Å, and one Te atom has moved 1.2 Å away from it. At a charge of +1, with one unpaired electron and 47% of the atoms' spin on one Te, it has 3 Te at 2.77 to 3.23 Å and 1 Al at 2.81 Å, and one Te atom has moved 1.3 Å away from it. At a charge of +2, it has 3 Te at 2.85 to 2.88 Å.", "At a charge of +1 the defect can capture an electron from the conduction-band bottom, which frees 1.79 eV. The atoms then move, by 11.7 amu^½ Å in mass-weighted distance, and give 0.45 eV to phonons, so the emission peaks at 1.34 eV. Of that relaxation, 0.05 eV is the correction for the cell's size, mostly for the ions' polarisation beyond it. The motion and its forces are only those within the cell. By the forces that set off that motion, the phonons' mean energy is 17 meV, and so the Huang–Rhys factor is 27. That makes the band 0.20 eV wide at half its height in the cold, and 0.36 eV at 300 K. The two states' parabolas cross 1.00 eV up, which is the classical barrier to capture without light. Any error in HSE06's gap passes into these energies. Stiff modes rule the phonons' mean energy, and far softer ones the atoms' motion, so that Huang–Rhys factor can't be trusted. In our tests in GaN, this method's emission peaks were 0.15 to 0.9 eV too low.", "That near the conduction-band bottom, and at so high a charge, (−1/−2) may not lie in the gap at all, given the error of the correction for the cell's size. Not every starting structure settled in the search for a distortion that traps a hole at a charge of −2, so a lower state at a charge of −1 may have been missed.", "These further numbers aren't settled. At a charge of −1 the search for a trapped hole found one that is bound by 2.16 eV, but without the hole that structure relaxes in PBEsol to 0.21 eV below the counted one at −2. The distortion that traps the hole costs 0.10 eV, so that its light would peak at 0.18 eV.", "The size correction reaches 3.3 eV, so the energy at a charge of +4 and +3 is less sure. The charges +1 and −1 are stable by 0.04 eV at most, which is within this method's error, so they may not all be stable. Each charge's spin was chosen at a k-point that splits degenerate levels, and in PBEsol unless another came close there, so a higher one may be the true one. Only its likeliest places were calculated, so a lower one may have been missed. Only the nearest neighbours are listed, so longer bonds may be left out. HSE06 often makes so wide a gap too narrow, by a few tenths of an eV or, in the widest, by over 2 eV, so levels may lie further from one edge or both than is given, and one just inside the true gap may be missed. The edges' error also passes into the formation energies of charged states, and of those with a shallow or localised carrier."]}, "run_times": {"this_property": ["Our DFT code, r²SCAN single point, 2 runs (7 atoms): 8 s (4×4×4 k-mesh) and 13 s (200 k-points) on 4 vCPUs (AMD EPYC).", "Our DFT code, r²SCAN single point with band energies, 3 runs (7 atoms): from 8 s (5×5×5 k-mesh, bands at 4 k-points) to 15 s (4×4×4 k-mesh, bands at 62 k-points) on 4 vCPUs (AMD EPYC), summing to 37 s.", "Our DFT code, HSE06 single point with band energies (7 atoms, 4×4×4 k-mesh, bands at 2 k-points): 48 s on 16 vCPUs (AMD EPYC).", "Our DFT code, r²SCAN DFPT Γ-point phonons, permittivity and Born charges with their ground state (7 atoms, 75 k-points, 7×7×7 k-mesh for the density and further k-points of its own for the field's response): 44 s on 16 vCPUs (AMD EPYC).", "pydefect, finite-size charge corrections, 33 runs: 2 to 3 s each on 4 vCPUs (AMD EPYC), summing to 78 s.", "Its runs, timed or not, include those on the perfect crystal, and any on an element, but not those behind its hull of competing phases."]}}